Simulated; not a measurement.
{"guest": "In", "face": "NiSi₂(111)", "about": "In in place of Ni, from the face inwards. That bears on whether it gathers at the face of a growing film of NiSi2, or is buried in it. The face was cut from the crystal with a = 5.44 Å, with Si outermost.", "method": "Plane-wave PAW DFT in VASP 6.6.1, with its usual datasets at 450 eV. rev-vdW-DF2 made the structures, from the proposals of the learned potential PET-MAD. RPBE, BEEF-vdW and r²SCAN+rVV10 are single points on those, with all lengths scaled to each one's own lattice. The face is an ideal one, in a small cell with no other defect, and energies are electronic unless they say otherwise. The slab is Ni16Si32, 10.9 Å thick with its lowest 16 atoms held, in a cell of 0.51 nm² by 24.5 Å. Its k-mesh is 3×3 for structures and 5×5 for energies, which are extrapolated from a Gaussian smearing of 0.2 eV, and have a dipole correction. The slab's runs have no spin, and each state was tested for a magnet from one start in rev-vdW-DF2. Against rev-vdW-DF2's, lengths are +0.8% in RPBE, +0.3% in BEEF-vdW, -1.0% in r²SCAN+rVV10. The guest is counted from InH3 less 3/2 H2, in the gas, and the atom that it replaces from ferromagnetic solid Ni, which needn't be in equilibrium with this compound.", "search": "One Ni atom was replaced in each of 2 of its planes. At each site, PET-MAD relaxed 32 starts up to 1.5 Å off the site, and DFT the lowest one or two that stayed within 2.4 Å of it and left the other atoms on theirs. Any structure in which whole planes of the film had slid was set aside, even if lower, since these values are for the unfaulted film. The guest may be lower between the atoms, on top of the face, or where a neighbour has filled the site, none of which is sought here, and nor is any barrier.", "known_errors": ["Our check against measurements, mostly quoted ones, had only lone atoms in pure metals, with no halogen and only two on a lattice site. It added the interstitials' zero-point energies. For the deepest H's energy against the enthalpy of solution in the bulk, in 14 cases (H), rev-vdW-DF2 was off by a mean 0.11 eV (24% of their mean size), and by 21% in the changes between them, which met our mark. The first figure is 42% in RPBE, 52% in BEEF-vdW and 23% in r²SCAN+rVV10. For the face's state against the deepest, beside the enthalpy of segregation, in 15 cases (C, S, Si and H), rev-vdW-DF2 was off by a mean 0.29 eV (23% of their mean size), and by 56% in the changes between them, which missed our mark. The first figure is 25% in RPBE, 25% in BEEF-vdW and 30% in r²SCAN+rVV10. Those on a lattice site were off by 0.70 eV (50%) and 0.75 eV (79%), against measurements that we had marked beforehand as weak.", "In random samples, the differences between a case's states and tops moved by a mean 0.01 eV (1% of their mean size) and at most 0.10 eV, in 174 cases, with two more k-points each way in rev-vdW-DF2. Lone atoms' formation energies then moved by a mean 0.01 eV (1% of their mean size) and at most 0.14 eV, in 171 cases. The Bader charges' grid wasn't tested.", "Our DFT code, a second code with its own datasets, differed on the energies between states and tops by a mean 0.02 eV (1% of their mean size) and at most 0.14 eV, in 122 cases, and in r²SCAN+rVV10 by a mean 0.02 eV (1% of their mean size) and at most 0.15 eV, in 122 cases. It didn't repeat the formation energies.", "On lattice sites, a larger slab moved those differences in rev-vdW-DF2 by a mean 0.11 eV (13% of their mean size) and at most 0.53 eV, in 18 cases, and the formation energies by a mean 0.09 eV (5% of their mean size) and at most 0.59 eV, in 20 cases.", "Between the atoms, a larger slab moved those differences in rev-vdW-DF2 by a mean 0.08 eV (4% of their mean size) and at most 0.37 eV, in 9 cases, and the formation energies by a mean 0.05 eV (4% of their mean size) and at most 0.20 eV, in 9 cases.", "With three times the starts, on the same potential, 1 of 119 states and 1 of 15 tops were new or over 0.05 eV lower."], "sites": [{"site_under_the_outermost_atoms_Å": 0.7, "outcome": "No minimum was found with the guest on that site. DFT's starts ended 2 with the guest over 2.4 Å from the site."}, {"site_under_the_outermost_atoms_Å": 3.8, "the_guest_lies": "in the site", "formation_energy_eV": {"rev-vdW-DF2": 2.7, "RPBE": 3.05, "BEEF-vdW": 2.86, "r²SCAN+rVV10": 3.53, "range": "0.83 eV, 27% of their mean size", "signs": "agree"}, "in_rev-vdW-DF2": {"move_off_the_site_Å": 0.25, "height_over_the_clean_face's_outermost_atoms_Å": -3.56, "nearest_neighbours_Å": {"Si": [2.61, 2.61, 2.61, 2.64, 2.64, 2.64, 2.71, 2.74]}, "bader_charge_e": 0.05, "largest_move_of_a_film_atom_Å": 0.62, "it_and_its_neighbours_Å": "In 0.00 0.00 -3.56; Si -2.13 -1.23 -2.70; Si 2.13 -1.23 -2.70; Si 0.00 2.46 -2.69; Si 0.00 -2.41 -4.62; Si -2.09 1.21 -4.62; Si 2.09 1.21 -4.62; Si 0.00 0.00 -6.27; Si 0.00 0.01 -0.82"}}], "doubts": ["Some of these results are doubtful; see the notes after them."], "notes_on_the_results": {"doubts": ["The state at 3.8 Å isn't the lowest that was found. A structure with one of the film's atoms moved by over 1.5 Å lies 1.19 eV lower, in rev-vdW-DF2 on the structures' mesh, and such structures weren't sought for themselves."]}, "run_times": ["rev-vdW-DF2 single points on a crystal at several volumes in VASP, 2 runs (1 to 3 atoms): 356 to 471 s each on 16 vCPUs (AMD EPYC).", "RPBE single points on a crystal at several volumes in VASP, 2 runs (1 to 3 atoms): 41 to 51 s each on 16 vCPUs (AMD EPYC).", "BEEF-vdW single points on a crystal at several volumes in VASP, 2 runs (1 to 3 atoms): 380 to 430 s each on 16 vCPUs (AMD EPYC).", "r²SCAN+rVV10 single points on a crystal at several volumes in VASP, 2 runs (1 to 3 atoms): 106 to 172 s each on 16 vCPUs (AMD EPYC).", "a search with the learned potential PET-MAD, 3 runs (48 atoms): 31 to 71 s each on 16 vCPUs (AMD EPYC).", "rev-vdW-DF2 relaxation of a slab in VASP, with the learned potential PET-MAD choosing the steps, 6 runs (48 atoms): 268 to 1,529 s each on 16 vCPUs (AMD EPYC).", "rev-vdW-DF2 single point on a slab in VASP, with Bader's charges by critic2, 2 runs (48 atoms): 316 to 473 s each on 16 vCPUs (AMD EPYC).", "RPBE, BEEF-vdW and r²SCAN+rVV10 single points on a slab in VASP, 2 runs (48 atoms): 1,487 to 1,618 s each on 16 vCPUs (AMD EPYC).", "rev-vdW-DF2 test for spin in VASP, 2 runs (48 atoms): 434 to 600 s each on 16 vCPUs (AMD EPYC, Intel Xeon).", "rev-vdW-DF2 relaxation of a molecule, and its single points in four functionals, in VASP, 2 runs (2 to 4 atoms): 132 to 344 s each on 16 vCPUs (AMD EPYC)."]}